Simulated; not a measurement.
{"kind": "the pinning of a ferroelectric domain wall by a point defect", "material": "Hf₀.₅Zr₀.₅O₂ (ordered, in planes that alternate along c)", "phase": "the polar orthorhombic phase (Pca2₁), with its long axis a, its polar and spacer layers of oxygen stacked along b, and its polar axis c. Its non-polar parent is taken as the cubic fluorite", "condition": "on its own relaxed lattice", "wall": "180° wall on (010), with the tetragonal pattern reversed and the polar layers in register, which is locally Pbca", "domains": "B is A under the operation (a,b,−c) about a cation's site of the cubic fluorite. The tetragonal pattern is the oxygen columns' alternating shift along a.", "route": "As the wall moves, the threefold oxygens pass through the cations' plane, into the next tetrahedron along c. A layer that is half switched shears towards the monoclinic phase, and isn't counted as a form of this wall.", "defect": "Ca in place of Hf paired with a vacancy of O, neutral", "site": "at (0, 0, 0) and (0.25, −0.25, 0.25) of the non-polar parent's cell. The oxygen's site has 3 cation neighbours in A and 3 in B", "method": "Plane-wave PAW DFT at 0 K, with no applied field and no zero-point energy, in our DFT code, whose builds are named with the runs below. The main method is r²SCAN+rVV10, on whose forces the structures were relaxed. The periodic cell has 168 sites and two walls, and is 35 Å long. Its vectors are held at the clean cell's, midway through a step. The defect repeats every 7.3 Å along the wall, one to 53 Å², and every energy is for that area. One wall was put at 4 places, 5.0 Å apart. At each, the defect began on its own site, wherever the switching had carried that, and its diffusion wasn't searched. Deep in a domain the defect lies 12.0 Å or more from either wall. Each time DFT relaxed it, the learned potential PET-MAD then relaxed 11 shaken copies, and DFT tried the lowest other forms that it found, and those from the wall's other places, if any. PET-MAD also relaxed up to 22 starts each time with one nearby oxygen moved by about 1 Å. DFT tried up to three low forms from those, and any like forms from the other places, short of a hop, which lowered none of the structures. Switching carries one part of the defect along, and a wall that leaves it behind wasn't calculated. A wall's stated distance leaves out any slide or lean of under a fifth of a step. At its lowest place, the host's moves and any empty site count from a clean cell whose wall lies only about there, which can shift them by 0.1 Å or more. A climbing elastic band joins each place to the next. It began on the clean wall's path, and on another too where PET-MAD found a lower one from other orders of the moving rows. The values in r²SCAN, PBEsol, LDA and HSE06 are single points on the main method's structures, stretched to each one's own lattice, which tend to agree better than separate relaxations would. Our DFT code's energies are on a shifted 2×2×1 k-mesh, at a cutoff of 540 eV (510 in HSE06). Its search for lower electronic states was on for each of those points, which were closed shells, without spin.", "numerical_checks": "For 55 cases in AlN, GaN and ZnO, a cell of 1.5 or 2 times the area, with longer columns, changed 54 bindings by 0.012 eV on average (7% of their mean size, and 0.15 eV at most, though some under 0.04 eV rose by half or more), and one by 0.22 eV, or 46% (GaN's N vacancy with a charge of +3, which took another form in the wider cell). But the barrier through the defect, less the clean wall's, fell in 46 of the 47 that have one, on average by about 100% of its mean size, and in nine enough to change its sign. For three defects in PbTiO₃, at 2.25 times the area, those two changes were 27% and 87%. For six at HfO₂'s Pbca wall, at twice the area, they were 7% and 104%, and for a charged vacancy the second changed sign. At another of HfO₂'s (010) walls three bindings fell by 8 to 38%, most for a charged vacancy that had held the wall partway through a step. So barriers, and such bindings, hold only for the cell that is named. Other walls of fluorites, and the niobates, hadn't been compared so. In 16 cases VASP's bindings on the same structures differed by 4% on average. Three times as many shaken copies changed none of 15 defects in AlN, HfO₂ and PbTiO₃ by over 1 meV, but shakes can miss a lower form altogether. Only fluorites can have had such starts, and the method says if they did. ", "series": ["The 180° wall on (010), with the tetragonal pattern reversed and the polar layers in register, which is locally Pbca, moving so that the threefold oxygens pass through the cations' plane, into the next tetrahedron along c, in Hf₀.₅Zr₀.₅O₂ (ordered, in planes that alternate along c), on its own relaxed lattice, with a defect at (0, 0, 0) and (0.25, −0.25, 0.25) of the non-polar parent's cell, in a supercell of 168 sites, changing the defect", "The 180° wall on (010), with the tetragonal pattern reversed and the polar layers in register, which is locally Pbca, moving so that the threefold oxygens pass through the cations' plane, into the next tetrahedron along c, with Ca in place of a cation paired with a vacancy of O, neutral, at (0, 0, 0) and (0.25, −0.25, 0.25) of the non-polar parent's cell, in a supercell of 168 sites, changing the crystal"], "lab_check": "No measured wall energy, barrier or binding energy was found for HfO₂ or ZrO₂, so these values are unchecked. Of the first twelve 180° walls calculated in Hf₀.₅Zr₀.₅O₂, the main method's lowest is the one that is locally Pbca, which is the one that has been imaged (PMC8814215). That is a weak test, since earlier calculations agree. A preprint's line scans find more La at two of HfO₂'s walls than in the domains (arXiv:2603.15041), and our mark, set beforehand, was that La paired with a vacancy binds by over 0.05 eV at more than half of the walls. It does so at four of the six that were calculated, one of them by only 0.07 eV, and the other two give no binding, since the vacancy hops. That too is weak, as it tests only a sign, and our rule for telling a hop was settled after those runs.", "frame": "The wall lies in the xy plane, with the domain A above it and B below, and a step moves it upwards, so that B grows. From the non-polar parent, A's cations are shifted against its anions towards +x, and B's towards −x, and at a 90° wall both towards +z as well. A row is a line of atoms along x.", "meanings": "The binding energy is how far the lowest of the wall's places lies below the defect deep in the domain that it prefers. It's about zero or negative for a defect that repels the wall. It's counted from the named site, and another may be far lower even in a domain. The highest climb is the largest rise from any place to a later one as the wall passes, where steps beyond those calculated are taken to have the clean barrier.", "binding_energy_eV": {"r²SCAN+rVV10": 0.083, "r²SCAN": 0.09, "PBEsol": 0.084, "LDA": 0.079, "HSE06": 0.085}, "energy_deep_in_B_less_that_deep_in_A_eV": {"r²SCAN+rVV10": 0.0, "r²SCAN": 0.0, "PBEsol": 0.0, "LDA": 0.001, "HSE06": 0.0}, "clean_wall's_barrier_eV": {"r²SCAN+rVV10": 0.743, "r²SCAN": 0.774, "PBEsol": 0.729, "LDA": 0.766, "HSE06": 0.849}, "barrier_of_the_step_through_the_defect_upwards_and_downwards_eV": {"r²SCAN+rVV10": [0.925, 0.803], "r²SCAN": [0.978, 0.864], "PBEsol": [0.898, 0.781], "LDA": [0.892, 0.769], "HSE06": [1.045, 0.947]}, "highest_climb_to_pass_the_defect_upwards_and_downwards_eV": {"r²SCAN+rVV10": [0.925, 0.841], "r²SCAN": [0.978, 0.888], "PBEsol": [0.898, 0.814], "LDA": [0.918, 0.845], "HSE06": [1.045, 0.96]}, "agreement": "The methods agree on the sign of the defect's binding energy to the wall, and span 12% of the largest value. The methods agree on the sign of the barrier of the step through the defect, as the mean of its two directions, less the clean wall's, and span 56% of the largest value. The methods agree on the sign of the highest climb to pass the defect, in the harder direction, less the clean wall's barrier, and span 25% of the largest value.", "as_the_wall_passes": {"states": ["defect deep in A", "wall 8.2 Å below the pair's middle", "top of band 1", "wall 3.2 Å below the pair's middle", "top of band 2", "wall 1.9 Å above the pair's middle", "top of band 3", "wall 6.9 Å above the pair's middle", "defect deep in B"], "energies_eV": {"r²SCAN+rVV10": [0.0, -0.015, 0.67, -0.083, 0.841, 0.039, 0.815, 0.015, 0.0], "r²SCAN": [0.0, -0.017, 0.696, -0.09, 0.888, 0.024, 0.833, 0.016, 0.0], "PBEsol": [0.0, -0.015, 0.653, -0.084, 0.814, 0.033, 0.793, 0.014, 0.0], "LDA": [0.0, -0.013, 0.69, -0.079, 0.813, 0.044, 0.839, 0.013, 0.001], "HSE06": [0.0, -0.017, 0.77, -0.085, 0.96, 0.013, 0.902, 0.019, 0.0]}}, "in_r²SCAN+rVV10": {"clean_wall_energy_mJ_per_m2": -31, "single_domain": {"lattice_Å": {"a": 5.251, "b": 5.039, "c": 5.063}, "change_of_polarisation_as_the_wall_passes_by_Berry_phases_µC_per_cm2": 134.4}, "deep_in_A": {"Ca in place of Hf": {"distances_to_the_nearest_counter_ions_Å": [2.16, 2.17, 2.28, 2.31, 2.33, 2.34, 3.2, 3.37], "Bader_charge": 1.57}, "a vacancy of O": {"distances_of_the_nearest_counter_ions_from_the_empty_site_Å": [2.22, 2.32, 2.42, 3.22]}, "from_the_first_part_to_the_second_Å": [0.69, 1.84, -1.03], "furthest_move_of_a_host_atom": "Hf, by 0.29 Å"}, "deep_in_B": {"Ca in place of Hf": {"distances_to_the_nearest_counter_ions_Å": [2.16, 2.17, 2.27, 2.31, 2.33, 2.34, 3.2, 3.37], "Bader_charge": 1.57}, "a vacancy of O": {"distances_of_the_nearest_counter_ions_from_the_empty_site_Å": [2.22, 2.32, 2.42, 3.22]}, "from_the_first_part_to_the_second_Å": [-0.69, 1.84, -1.03], "furthest_move_of_a_host_atom": "Hf, by 0.29 Å"}, "at_the_lowest_of_the_wall's_places": {"Ca in place of Hf": {"distances_to_the_nearest_counter_ions_Å": [2.16, 2.17, 2.28, 2.33, 2.34, 2.34, 3.25, 3.34], "Bader_charge": 1.57}, "a vacancy of O": {"distances_of_the_nearest_counter_ions_from_the_empty_site_Å": [2.22, 2.32, 2.44, 3.29]}, "from_the_first_part_to_the_second_Å": [0.65, 1.87, -1.0], "furthest_move_of_a_host_atom": "Hf, by 0.29 Å"}}, "from_the_last_filled_level_to_the_first_empty_one_on_the_k-mesh_deep_in_A_deep_in_B_and_at_the_lowest_place_eV": {"r²SCAN+rVV10": [3.74, 3.74, 3.7], "HSE06": [4.88, 4.89, 4.85], "with_the_walls_and_no_defect": {"r²SCAN+rVV10": 4.6, "HSE06": 5.72}}, "structure_in_r²SCAN+rVV10": {"about": "The atoms within 3.9 Å of the first-named part of the defect at the lowest of the wall's places, in Å from it.", "atoms": ["Ca 0.000 0.000 0.000", "O -1.243 -1.398 1.077", "O 0.698 -0.733 -1.922", "O 1.366 1.292 1.289", "O 1.348 -1.572 1.073", "O -1.274 1.365 1.404", "O -2.000 0.645 -1.034", "O -1.856 -2.028 -1.740", "O 3.134 0.617 -0.968", "Zr -2.480 -0.230 2.355", "Zr 2.546 -0.242 2.319", "Zr -2.524 2.365 0.015", "Hf 0.068 -2.551 2.378", "O 0.721 -0.768 3.340", "Hf 0.047 2.712 2.299", "O 0.567 -3.382 -0.991", "Zr -2.328 -2.821 0.120", "Zr 2.735 2.430 0.120", "Zr 2.511 -0.241 -2.693", "Hf -0.004 -2.490 -2.733", "Zr -2.535 -0.249 -2.703", "Zr 2.539 -2.886 0.015"]}, "run_times": ["r²SCAN+rVV10 relaxation of the unit cell in our DFT code, with starts or steps proposed by the learned potential PET-MAD, and its Berry phases (12 atoms): 55 s on 8 vCPUs (AMD EPYC).", "r²SCAN+rVV10 relaxations and elastic bands of a clean wall in our DFT code, with starts or steps proposed by the learned potential PET-MAD (84 atoms): 2,424 s on 8 vCPUs (AMD EPYC).", "r²SCAN+rVV10 single points in our DFT code, with a search for lower electronic states (84 atoms): 437 s on 8 vCPUs (AMD EPYC).", "r²SCAN+rVV10 relaxations and elastic bands of the clean wall in the defect's cell, in our DFT code, with starts or steps proposed by the learned potential PET-MAD (168 atoms): 2,375 s on 16 vCPUs (AMD EPYC).", "r²SCAN+rVV10 relaxations of the defect with the wall at one place, in our DFT code, with starts or steps proposed by the learned potential PET-MAD, 6 runs (167 atoms): 188 to 484 s each on 16 vCPUs (AMD EPYC, Intel Xeon).", "r²SCAN+rVV10 relaxations in our DFT code, where the defect's forms at the wall's places differed, from each other's: 6 s on 16 vCPUs (AMD EPYC).", "a search by the learned potential PET-MAD for forms of the defect with one anion moved far, and r²SCAN+rVV10 relaxations in our DFT code of any low ones, 6 runs: 175 to 218 s each on 16 vCPUs (AMD EPYC, Intel Xeon).", "r²SCAN+rVV10 elastic bands of one step of the wall, in our DFT code, with starts or steps proposed by the learned potential PET-MAD, 3 runs (167 atoms): 1,225 to 3,162 s each on 16 vCPUs (AMD EPYC, Intel Xeon).", "r²SCAN+rVV10 single points in our DFT code, with a search for lower electronic states, 2 runs (167 to 168 atoms): 890 to 1,314 s each on 16 vCPUs (AMD EPYC).", "r²SCAN relaxation of the unit cell in our DFT code, with starts or steps proposed by the learned potential PET-MAD, and its Berry phases (12 atoms): 61 s on 8 vCPUs (AMD EPYC).", "r²SCAN single points in our DFT code, with a search for lower electronic states, 2 runs (167 to 168 atoms): 510 to 2,018 s each on 16 vCPUs (AMD EPYC, Intel Xeon).", "PBEsol relaxation of the unit cell in our DFT code, with starts or steps proposed by the learned potential PET-MAD, and its Berry phases (12 atoms): 62 s on 8 vCPUs (AMD EPYC).", "PBEsol single points in our DFT code, with a search for lower electronic states, 2 runs (167 to 168 atoms): 117 to 327 s each on 16 vCPUs (AMD EPYC, Intel Xeon).", "LDA relaxation of the unit cell in our DFT code, with starts or steps proposed by the learned potential PET-MAD, and its Berry phases (12 atoms): 55 s on 8 vCPUs (AMD EPYC).", "LDA single points in our DFT code, with a search for lower electronic states, 2 runs (167 to 168 atoms): 130 to 462 s each on 16 vCPUs (AMD EPYC, Intel Xeon).", "HSE06 relaxation of the unit cell in our DFT code, with starts or steps proposed by the learned potential PET-MAD (12 atoms): 60 s on 8 vCPUs (AMD EPYC).", "HSE06 single points in our DFT code, with a search for lower electronic states (168 atoms): 93 s on one H200.", "HSE06 single points in our DFT code, with a search for lower electronic states (167 atoms): 14,059 s on 16 vCPUs (Intel Xeon)."]}